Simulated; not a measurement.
{"subject": "Segregation of S in place of Sc to the Σ3 (112)[1-10] symmetric tilt boundary of Al3Sc (L12)", "series": ["Guests in place of Sc at the Σ3 (112)[1-10] symmetric tilt boundary of Al3Sc (L12), in which the guest changes", "S in place of Sc at the grain boundaries of Al3Sc (L12), in which the boundary changes"], "method": "Plane-wave PAW r²SCAN, at a cutoff of 330 eV, with no spin–orbit coupling, zero-point energy or entropy. The periodic cell has 240 sites and one guest for every 1.64 nm² of the boundary, 13.6 Å from its images. Its size is fixed, and its second boundary, whose atoms are held, is 12.8 Å away. The learned potential PET-MAD proposed forms at the boundary from 45 starts. r²SCAN relaxed 6 of those forms, mostly the likeliest to be lowest. The perfect crystal, in a cell of 108 sites, was searched likewise. Throughout, the perfect crystal included, the guest replaces one Sc atom. It may prefer another sort of site, which isn't compared here. A guest beside a vacancy wasn't tried, and a large one may lie lower there. Relaxations ran to 0.015 eV/Å, looser than the program's default, on 2 k-points with a Gaussian smearing of 0.25 eV. Each energy is a single point on 15 k-points, at a smearing of 0.15 eV, with a search for lower electronic states, extrapolated to no smearing. In those the program solves a few k-points and interpolates to the rest, which isn't its default, and the search's trials take a coarser mesh. The other cells' meshes are about as dense. The other methods are such single points on r²SCAN's lowest structures, scaled to their own volume of Al3Sc: PBEsol (300 eV, lengths × 0.9961) and RPBE (300 eV, lengths × 1.0128). Neighbours are an element's atoms up to 1.25 times as far as its nearest. A Bader charge is left out where the program warned that the basins are ill-defined. A segregation energy is a form's energy less that of the guest's lowest form in the perfect crystal, so a negative one means that the boundary binds it. Whether the guest would dissolve or precipitate isn't tested.", "known_errors": "In our tests on 6 cases in conducting compounds, twice the area moved the lowest segregation energy by 0.03 eV on average (3% of the mean size, and at most 0.05 eV), and the change in the work of separation by 0.02 eV on average (2% of the mean size, and at most 0.03 eV). Harder searches on other potentials found a form over 0.05 eV lower, in the bulk or at the boundary, in 1 of 20 random cases, and on the faces in 1 of 20. The wider cells were of NiAl, RuAl and TiN, the searches were in those, ZrN and TaN, and neither had a silicide or an antisite.", "lab_check": "Too few measurements could be compared to pass or fail our segregation energies in conducting compounds. Against the only one, a loosely measured free energy in NiAl, r²SCAN bound the guest too strongly, by 438% of the measured size.", "clean_boundary": {"method": "r²SCAN", "crystal": "L12", "sigma": 3, "disorientation_deg": 60.0, "energy_J_m2": 0.94, "excess_volume_A": 0.29, "roomiest_hole_radius_A": 2.17, "roomiest_hole_radius_in_the_bulk_A": 2.04, "repeat_in_coincidence_cells": 2, "found_by": "A search of 9,263 trials on interatomic potentials, ranked by the learned PET-MAD, varied the grains' slide, the boundary's number of atoms and its repeat, at the crystal's composition. r²SCAN relaxed the lowest candidates, and this is the lowest of those that ended soundly, or the simplest that ties with it. Another form lies within 3% of its energy."}, "in_the_perfect_crystal": [{"form": "in place of Sc", "r²SCAN": {"site_without_the_guest": {"neighbours": "12 Al at a mean 2.89 Å", "Voronoi_volume_A3": 17.1}, "guest_off_that_site_A": 1.25, "guest_to_neighbours_A": {"Al": [2.34, 2.35, 2.35, 2.35], "Sc": [2.81]}, "guest_Voronoi_volume_A3": 16.5, "largest_move_of_the_host_A": 0.17, "guest_Bader_charge_e": -2.08}}], "at_the_boundary": [{"form": "in place of Sc, 0.9 Å from the plane (the roomiest site)", "such_places_per_nm2": 1.22, "r²SCAN": {"site_without_the_guest": {"neighbours": "11 Al at a mean 3.10 Å and 3 Sc at a mean 3.22 Å", "Voronoi_volume_A3": 19.8}, "guest_off_that_site_A": 0.98, "guest_to_neighbours_A": {"Al": [2.45, 2.45], "Sc": [2.57, 2.8, 2.81]}, "guest_Voronoi_volume_A3": 19.0, "largest_move_of_the_host_A": 0.23, "guest_Bader_charge_e": -1.62, "segregation_energy_eV": -1.98}}, {"form": "in place of Sc, 0.5 Å from the plane", "such_places_per_nm2": 2.44, "r²SCAN": {"site_without_the_guest": {"neighbours": "11 Al at a mean 3.00 Å and 1 Sc at a mean 3.05 Å", "Voronoi_volume_A3": 19.2}, "guest_off_that_site_A": 1.41, "guest_to_neighbours_A": {"Al": [2.58, 2.67, 2.77, 2.81, 2.87, 2.88], "Sc": [2.64, 2.71]}, "guest_Voronoi_volume_A3": 18.6, "largest_move_of_the_host_A": 0.32, "guest_Bader_charge_e": -1.59, "segregation_energy_eV": -1.8}}, {"form": "off its site, 1.0 Å from the plane, with one Sc site (the tightest) left empty 1.8 Å away", "such_places_per_nm2": 2.44, "r²SCAN": {"site_without_the_guest": {"neighbours": "11 Al at a mean 2.84 Å", "Voronoi_volume_A3": 16.8}, "guest_off_that_site_A": 1.8, "guest_to_neighbours_A": {"Al": [2.37, 2.39, 2.5, 2.55], "Sc": [2.45, 2.91]}, "guest_Voronoi_volume_A3": 17.1, "largest_move_of_the_host_A": 0.41, "segregation_energy_eV": -1.21}}, {"form": "off its site, 2.0 Å from the plane, with one Sc site left empty 1.6 Å away", "such_places_per_nm2": 1.22, "r²SCAN": {"site_without_the_guest": {"neighbours": "11 Al at a mean 2.86 Å and 6 Sc at a mean 4.03 Å", "Voronoi_volume_A3": 17.3}, "guest_off_that_site_A": 1.57, "guest_to_neighbours_A": {"Al": [2.29, 2.31, 2.65, 2.81], "Sc": [2.49, 2.77]}, "guest_Voronoi_volume_A3": 17.3, "largest_move_of_the_host_A": 0.33, "guest_Bader_charge_e": -1.91, "segregation_energy_eV": -0.85}}, {"form": "off its site, 2.0 Å from the plane, with one Sc site left empty 1.5 Å away", "such_places_per_nm2": 1.22, "r²SCAN": {"site_without_the_guest": {"neighbours": "12 Al at a mean 2.91 Å", "Voronoi_volume_A3": 17.4}, "guest_off_that_site_A": 1.51, "guest_to_neighbours_A": {"Al": [2.4, 2.41, 2.41, 2.41], "Sc": [2.61]}, "guest_Voronoi_volume_A3": 17.3, "largest_move_of_the_host_A": 0.42, "guest_Bader_charge_e": -1.99, "segregation_energy_eV": -0.63}}, {"form": "off its site, 1.6 Å from the plane, with one Sc site left empty 1.9 Å away", "such_places_per_nm2": 1.22, "r²SCAN": {"site_without_the_guest": {"neighbours": "12 Al at a mean 2.88 Å", "Voronoi_volume_A3": 16.8}, "guest_off_that_site_A": 1.94, "guest_to_neighbours_A": {"Al": [2.3, 2.52, 2.52, 2.62, 2.62], "Sc": [2.88, 2.88]}, "guest_Voronoi_volume_A3": 17.3, "largest_move_of_the_host_A": 1.34, "segregation_energy_eV": -0.61}}], "lowest_form": {"segregation_energy_eV": {"r²SCAN": -1.98, "PBEsol": -1.87, "RPBE": -1.68}, "agreement": "The methods agree on the sign. In r²SCAN, PBEsol and RPBE the boundary binds the guest. They span 0.30 eV, or 15% of the largest."}, "cohesion": {"method": "The cell is parted at the weakest cut that was found for the clean boundary (others may be as weak) by 13 Å of vacuum, with a dipole correction, and relaxed. The change in the work of separation is the guest's energy on the faces less that in its lowest form at the boundary (Rice and Wang's measure), so a positive one strengthens it and a negative one embrittles it. This is ideal brittle parting, with no plasticity, and it matters only as far as the guest gathers there. r²SCAN relaxed 3 of the potential's forms on the faces.", "lab_check": "Too few measurements could be compared to pass or fail our changes to cohesion in conducting compounds. r²SCAN had the right sign for 0 of 2 guests that mechanical tests find to strengthen NiAl's boundaries, or for 2 of 2 with the guest left where the cut finds it. No other compound was checked.", "doubts": ["Some of these results are doubtful; see the notes after them."], "with_the_guest_in_its_lowest_form_on_or_just_under_either_face": {"form": "in place of Sc, 0.8 Å beneath the outermost plane of a face that ends in Al, though open to the vacuum", "r²SCAN": {"site_without_the_guest": {"neighbours": "8 Al at a mean 3.11 Å and 3 Sc at a mean 3.15 Å"}, "guest_off_that_site_A": 1.14, "guest_to_neighbours_A": {"Al": [2.34, 2.39], "Sc": [2.74, 2.84, 2.98]}, "largest_move_of_the_host_A": 0.6, "change_in_work_function_eV": 0.02, "segregation_energy_eV": -3.76}, "change_in_work_of_separation_eV_per_guest": {"r²SCAN": -1.78, "PBEsol": -1.59, "RPBE": -1.65}, "at_this_coverage": {"r²SCAN": {"J_m2": -0.17, "percent_of_the_clean_work": -7.3}}, "agreement": "The methods agree on the sign. In r²SCAN, PBEsol and RPBE it lowers the work of separation of the boundary. They span 0.19 eV, or 11% of the largest."}, "with_the_guest_left_where_that_cut_finds_it": "the same form", "notes_on_the_results": {"doubts": ["In r²SCAN, on the faces, the cell without the guest is magnetic, which may be an artefact."]}}, "structure": {"about": "The lowest form at the boundary, relaxed in r²SCAN, in Å, from the guest outwards. The boundary is normal to z.", "cell": [[11.559, 7.078, 0.0], [-11.559, 7.078, 0.0], [0.0, 0.0, 25.61]], "atoms": "S 0.00 0.00 0.00; Al -1.47 -1.88 -0.55; Al 1.47 -1.88 -0.55; Sc 0.00 -1.72 1.91; Sc 2.72 0.65 0.00; Sc -2.73 0.65 0.00; Al 1.48 0.64 2.70; Al -1.49 0.64 2.70; Al 0.00 -1.93 -2.84; Al 1.41 3.00 0.98; Al -1.42 3.00 0.98; Al 1.50 2.79 -1.75; Al -1.50 2.79 -1.75; Al 1.45 0.43 -3.29; Al -1.45 0.43 -3.29; Al 2.89 -1.70 1.85; Al -2.89 -1.70 1.85; Al -1.38 -4.16 0.93; Al 1.37 -4.16 0.93; Sc -2.88 -2.00 -2.89; Sc 2.88 -2.00 -2.89; Al 0.00 2.98 3.47; Al 4.36 -1.67 -0.56; Al -4.36 -1.67 -0.56; Al -1.45 -1.76 4.37; Al 1.44 -1.76 4.37; Al 1.55 -4.31 -1.82; Al -1.55 -4.31 -1.82; Al 4.33 0.68 2.59; Sc 0.00 2.73 -4.29; Al -4.33 0.68 2.59; Sc 0.00 0.61 5.13; Al 0.00 -4.11 3.45; Al 4.35 3.00 0.98; Al -4.35 3.00 0.98; Al 4.30 2.74 -1.76; Al -4.30 2.74 -1.77; Al -4.33 0.41 -3.23; Al 4.33 0.41 -3.23; Sc 2.89 2.99 3.49; Sc -2.89 3.00 3.49; Al 1.50 5.26 -0.48; Al -1.50 5.26 -0.48; Sc 0.00 5.36 1.89; Al 5.70 0.77 -0.04; Al -5.70 0.77 -0.05; Al 1.44 -2.02 -5.25; Al -1.44 -2.02 -5.25; Al 2.88 2.69 -4.30; Al 0.00 5.15 -2.74; Al -2.89 2.69 -4.30; Al 2.89 0.62 5.13; Al -2.89 0.62 5.13; Al 0.00 0.36 -5.95; Al 4.39 -4.05 0.95; Al -4.39 -4.05 0.95; Sc 2.88 -4.09 3.46; Sc -2.89 -4.09 3.46; Sc 0.00 -4.37 -4.32; Sc 5.77 -1.68 1.88; Sc -5.77 -1.68 1.88; Al 4.32 -1.73 4.34; Al -4.33 -1.73 4.34; Al 4.36 -4.31 -1.78; Al -4.37 -4.31 -1.78; Sc 0.00 -6.46 -0.78; Sc 2.89 5.11 -2.85; Sc -2.89 5.11 -2.85; Sc -2.90 0.36 -5.95; Sc 2.90 0.36 -5.95; Al 5.77 -1.99 -2.81; Al -5.77 -1.99 -2.81; Al -2.91 -4.39 -4.33; Al 2.91 -4.39 -4.33; Al 1.44 2.99 6.00; Al -1.44 2.99 6.00; Al 1.44 5.34 4.34; Al -1.45 5.34 4.34; Al 0.00 -1.76 6.88; Al -4.33 -2.03 -5.24; Al 4.33 -2.03 -5.24; Al 5.78 3.00 3.46; Al -5.78 3.00 3.47; Al 7.15 -1.77 -0.55; Al -7.16 -1.77 -0.54; Al -1.44 -4.10 5.98; Al 1.44 -4.10 5.98; Al 1.43 5.06 -5.22; Al -1.44 5.06 -5.22; Al 1.44 2.72 -6.83; Al -1.44 2.72 -6.83; Sc 2.89 -1.75 6.89; Sc -2.90 -1.75 6.89; Al 7.20 0.69 2.58; Al -7.21 0.68 2.58; Sc 5.76 2.70 -4.35; Sc -5.77 2.70 -4.34; Sc 5.78 0.64 5.11; Sc -5.79 0.64 5.12; Al 1.43 0.62 7.60; Al -1.44 0.62 7.60; Al 7.19 0.42 -3.20; Al -7.19 0.42 -3.20; Al 4.33 3.00 5.98; Al -4.33 3.00 5.98; Sc 0.00 -1.99 -7.73; Sc 0.00 -6.46 5.09; Al -1.44 -4.36 -6.84; Al 1.44 -4.37 -6.84; Al 5.78 0.34 -5.95; Al -5.78 0.34 -5.95; Al 4.32 -4.08 5.97; Al -4.33 -4.08 5.97; Al 2.88 -1.99 -7.72; Al -2.88 -2.00 -7.72; Al -4.33 2.71 -6.83; Al 4.32 2.71 -6.83; Sc 8.57 0.67 -0.03; Sc -8.57 0.67 -0.03; Al 7.22 -1.73 4.34; Al -7.22 -1.73 4.34; Al -1.44 0.38 -8.48; Al 1.44 0.38 -8.48; Al 0.00 5.33 6.87; Al 4.34 0.64 7.59; Al -4.34 0.64 7.59; Al 0.00 -6.72 -5.96; Al 8.65 -1.70 1.85; Al -8.65 -1.70 1.85; Sc 0.00 2.96 8.52; Al 5.78 -1.72 6.87; Al -5.78 -1.72 6.87; Al 7.23 -2.03 -5.23; Al -7.23 -2.03 -5.23; Al 4.33 -4.38 -6.84; Al -4.34 -4.38 -6.84; Sc 0.00 5.09 -7.72; Sc 0.00 -4.12 8.52; Al 2.90 2.99 8.50; Al -2.91 2.99 8.50; Al 4.33 0.37 -8.47; Al -4.33 0.37 -8.47; Al -2.88 5.08 -7.71; Al 2.88 5.08 -7.71; Al 0.00 2.74 -9.35; Al 1.49 -1.84 9.50; Al -1.50 -1.84 9.50; Sc -5.78 -2.01 -7.70; Sc 5.78 -2.01 -7.70; Al 2.90 -4.10 8.50; Al -2.91 -4.10 8.50; Al 0.00 0.50 10.06; Al 8.67 0.62 5.10; Al -8.68 0.62 5.10; Sc -2.88 2.73 -9.34; Sc 2.88 2.72 -9.34; Al 0.00 -4.34 -9.35; Sc 2.88 0.58 9.96; Sc -2.88 0.58 9.96; Al 10.13 0.66 2.52; Al -10.13 0.66 2.52; Al 7.23 0.65 7.58; Al -7.24 0.65 7.58; Sc 8.66 0.35 -5.94; Sc -8.66 0.35 -5.94; Al 1.42 -2.02 -10.29; Al -1.43 -2.02 -10.29; Al -10.07 0.43 -3.34; Al 10.07 0.43 -3.34; Sc 5.78 2.99 8.45; Sc -5.78 2.99 8.45; Al 4.36 -1.81 9.61; Al -4.36 -1.81 9.60; Sc -2.89 -4.36 -9.35; Sc 2.88 -4.36 -9.35; Sc 0.00 0.38 -10.92; Al 1.49 5.24 9.49; Al -1.50 5.24 9.49; Al -7.22 0.37 -8.47; Al 7.22 0.37 -8.47; Sc 8.66 -1.74 6.88; Sc -8.67 -1.74 6.88; Al -4.34 -2.04 -10.23; Al 4.34 -2.04 -10.23; Al 5.78 2.72 -9.34; Al -5.78 2.72 -9.34; Al 2.90 0.34 -10.95; Al -2.90 0.34 -10.95; Al 1.56 2.90 11.02; Al -1.56 2.90 11.02; Al 1.42 5.06 -10.28; Al -1.42 5.06 -10.28; Al 5.78 0.61 10.00; Al -5.78 0.61 10.00; Al 1.56 -4.18 11.02; Al -1.56 -4.18 11.02; Al 0.00 -6.57 10.06; Al 7.20 -1.81 9.60; Al -7.20 -1.81 9.60; Sc 0.00 -1.98 12.04; Al 4.35 2.94 11.02; Al -4.35 2.94 11.02; Al 1.39 2.80 -11.87; Al -1.39 2.80 -11.87; Sc 5.78 0.33 -10.92; Sc -5.78 0.33 -10.92; Al 1.48 0.47 12.33; Al -1.49 0.47 12.33; Al 4.35 -4.13 11.02; Al -4.35 -4.13 11.02; Al 10.12 0.62 7.59; Al -10.13 0.62 7.59; Al 7.22 -2.04 -10.23; Al -7.22 -2.04 -10.23; Al 1.39 -4.28 -11.87; Al -1.39 -4.28 -11.87; Sc 0.00 -6.70 -10.92; Al 4.37 2.71 -11.83; Al -4.38 2.72 -11.83; Al 4.39 0.38 12.27; Al -4.39 0.38 12.27; Sc 0.00 5.09 12.04; Al 10.11 0.37 -8.48; Al -10.11 0.37 -8.48; Sc 8.67 0.58 9.96; Sc -8.68 0.58 9.96; Sc 2.95 -2.02 12.77; Sc -2.96 -2.02 12.77; Al 4.37 -4.36 -11.83; Al -4.38 -4.36 -11.83; Al 8.66 0.33 -10.95; Al -8.66 0.33 -10.95; Sc 2.95 5.06 12.77; Sc -2.96 5.06 12.77; Al 5.78 -2.11 12.78; Al -5.78 -2.11 12.78; Al 7.16 0.38 12.27; Al -7.17 0.38 12.27; Al 10.07 0.47 12.33; Al -10.08 0.47 12.33"}, "run_times": ["relaxations with the learned potential PET-MAD, which propose the guest's sites, 3 runs (108 to 240 atoms): 94 to 428 s each on 16 vCPUs (AMD EPYC).", "r²SCAN relaxation, 11 runs (108 to 240 atoms): 29 to 299 s each on 8 vCPUs (AMD EPYC, Intel Xeon).", "r²SCAN single point, with a search for lower electronic states, in the DFT code, 2 runs (108 atoms): 216 to 242 s each on 8 vCPUs (AMD EPYC).", "PBEsol stresses of the perfect crystal, for its lattice, in the DFT code (4 atoms): 5 s on 16 vCPUs (AMD EPYC).", "PBEsol single point, with a search for lower electronic states, in the DFT code, 2 runs (108 atoms): 84 to 96 s each on 8 vCPUs (AMD EPYC).", "RPBE stresses of the perfect crystal, for its lattice, in the DFT code (4 atoms): 5 s on 16 vCPUs (AMD EPYC).", "RPBE single point, with a search for lower electronic states, in the DFT code, 2 runs (108 atoms): 90 to 97 s each on 8 vCPUs (AMD EPYC).", "r²SCAN single point, with a search for lower electronic states, in the DFT code (240 atoms): 43 s on one H100.", "r²SCAN single point, with a search for lower electronic states, in the DFT code, 6 runs (240 atoms): 1,100 to 1,704 s each on 16 vCPUs (AMD EPYC, Intel Xeon).", "PBEsol single point, with a search for lower electronic states, in the DFT code, 2 runs (240 atoms): 25 to 31 s each on one H200.", "PBEsol single point, with a search for lower electronic states, in the DFT code, 2 runs (240 atoms): 26 to 31 s each on one H100.", "RPBE single point, with a search for lower electronic states, in the DFT code, 3 runs (240 atoms): 23 to 39 s each on one H200.", "RPBE single point, with a search for lower electronic states, in the DFT code (240 atoms): 26 s on one H100.", "r²SCAN relaxation, in which at least one calculation stopped for want of memory, 5 runs: 418 to 1,165 s each on 8 vCPUs (AMD EPYC).", "r²SCAN relaxation, 5 runs (240 atoms): 22 to 34 s each on one H200.", "r²SCAN single point, with a search for lower electronic states, in the DFT code, 2 runs (240 atoms): 67 to 100 s each on one H200."]}